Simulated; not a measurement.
{"what": "Decomposition of CH3C(O)CHO in the gas", "formula": "C3H4O2", "about": "The first step by which one uncharged molecule falls into two, in the gas, which competes with atomic layer deposition. Routes of several steps, chains of radicals, reactions between molecules and those on surfaces weren't searched, and any of them can be far faster. The molecule is a precursor, a co-reactant or a possible by-product of a cycle that deposits a conductor, and may never have been made. Formulas show which atoms are joined, and no multiple bonds.", "method": {"program": "The DFT code, in Gaussian basis sets, with all electrons and scalar relativity (X2C), but for the values that are marked as in plane waves.", "search": "The learned potential OrbMol-v2 searched each species' shapes, conformers and spins. It also ranked the breaking of every bond outside a ring, and the usual eliminations, in which an atom or group moves through a ring of up to six to another that then leaves. It sought the saddles of up to six with low products. DFT followed the loss of each ligand from a metal, and what the potential found likeliest of the rest. Retro-ene steps, those that break two bonds of a ring, and most within one alkyl group weren't searched.", "structures": "The lowest few forms of each low spin, and the saddles, were relaxed in PBE0-D3(BJ), which also gave the harmonic vibrations. That used x2c-TZVPPall on C and H, and the energies' basis on other atoms.", "energies": "Single points on those structures, each with a search for lower electronic states, in x2c-TZVPPall (quadruple zeta from K on) with added diffuse functions, and with no counterpoise correction. Open shells are unrestricted, and so is a singlet where that lowers it. Each species has the spin that is lowest in ωB97M-V, which is the main method, and a saddle has the molecule's. ωB97M(2) is a double hybrid, which can fail badly for a partly filled d shell.", "CCSD(T)": "On restricted Hartree–Fock orbitals, in x2c-TZVPPall, plus MP2's change on going to x2c-QZVPPall with added diffuse functions. Hf to Hg instead have cc-pwCVTZ-PP and cc-pwCVQZ-PP, with core potentials. The valence is correlated, with any shells just under it. It isn't extrapolated to a complete basis.", "plane_waves": "Four functionals that are used on metals' surfaces are shown for comparison, and enter no rate. They are PAW single points on the same structures and spins, with 10 Å or more between periodic images, and cutoffs centred on 510 or 570 eV. RPBE has no dispersion, and optB88-vdW is close kin to rev-vdW-DF2, so their agreement shows little.", "thermal_terms": "An ideal gas of rigid rotors with unscaled harmonic vibrations, in one conformer. The entropy of modes under about 100 cm⁻¹ is damped by Grimme's formula. All the methods share these terms, and the spin–orbit shift.", "charges_and_bond_orders": "Intrinsic charges come from the DFT code's own form of intrinsic atomic orbitals, and bond orders are Wiberg–Mayer indices in similar orbitals.", "rates": "A channel with a saddle has transition-state theory's rate, with no tunnelling. One without is a rough ceiling, as no path was calculated: the equilibrium constant, times the rate at which its products would rejoin at every collision of hard spheres 5 Å across. That ceiling and kT/h cap every channel. A barrier to rejoining, a change of spin or the need to line up can make the real rate lower by powers of ten. Each is then slowed to 100 Pa of N2 by Lindemann and Hinshelwood's formula, with strong collisions and harmonic states. They're forward rates alone, and an error of 10 kJ/mol changes one 8-fold at 300 °C. The shared entropies' error can be tenfold too, and isn't in the spread."}, "check_against_measurements": "On 36 measured main-group bond enthalpies (nearly all to H, halogens or alkyls, and none of them to Ga or In), ωB97M-V is off by a mean of 10 kJ/mol (3.1%), and passes the marks that were set beforehand. Those had too few cases like this molecule's fastest channel to check it. Against 5 measured rates of silanes' and aluminium alkyls' eliminations at high pressure, the rates were off by a mean factor of 18.1 in ωB97M-V, 19.8 in PBE0-D3(BJ) and 86.0 in r²SCAN-D4. As free-energy barriers, in ωB97M-V, 8 differences between them of over 0.2 eV (0.68 on average) were 29% off, and 100% had the right sign. So ωB97M-V missed our pass mark (tenfold, with differences under 50% off and 85% right in sign). No transition metal's rate was checked, nor the slowing at low pressure.", "searched": {"starts_of_the_molecule": 24, "channels_ranked_by_the_learned_potential": 6, "saddles_sought": 0, "saddles_that_it_found": 0}, "doubts": ["A molecule with a ring or a multiple bond often falls apart fastest by a shift of hydrogen, a retro-ene step or its ring's opening, which the total lacks."], "channels": [{"reaction": "CH3C(O)CHO → CH3CO + HCO", "how": "a covalent bond breaks", "products_less_the_molecule": {"enthalpy_at_298_K_kJ_per_mol": {"ωB97M-V": 301.0, "PBE0-D3(BJ)": 296.7, "r²SCAN-D4": 282.1, "ωB97M(2)": 301.6, "CCSD(T)": 300.0}, "agreement": "They agree on its sign, and span 19 kJ/mol, or 6% of ωB97M-V's.", "the_same_in_plane_waves": {"rev-vdW-DF2": 286.5, "r²SCAN+rVV10": 282.9, "optB88-vdW": 281.5, "RPBE": 257.2}, "PBE0-D3(BJ)_entropy_at_298_K_and_1_bar_J_per_mol_K": 179}, "ceiling_on_the_forward_rate_at_300_°C": {"log10_per_s_in_100_Pa_of_N2": {"ωB97M-V": -9.1, "PBE0-D3(BJ)": -8.8, "r²SCAN-D4": -7.8, "ωB97M(2)": -9.2, "CCSD(T)": -9.1}, "in_ωB97M-V": {"at_high_pressure": {"log10_per_s": -8.0, "Arrhenius_energy_kJ_per_mol": 300, "log10_of_the_prefactor_per_s": 19.3}, "log10_of_the_share_of_10_Pa_of_this_reactant_that_this_step_alone_would_split_at_equilibrium": -7.0}}}, {"reaction": "CH3C(O)CHO → OCHCO + CH3", "how": "a covalent bond breaks", "products_less_the_molecule": {"enthalpy_at_298_K_kJ_per_mol": {"ωB97M-V": 343.2, "PBE0-D3(BJ)": 328.0, "r²SCAN-D4": 301.4, "ωB97M(2)": 351.2, "CCSD(T)": 350.6}, "agreement": "They agree on its sign, and span 50 kJ/mol, or 15% of ωB97M-V's.", "the_same_in_plane_waves": {"rev-vdW-DF2": 318.5, "r²SCAN+rVV10": 303.8, "optB88-vdW": 312.6, "RPBE": 285.8}, "PBE0-D3(BJ)_entropy_at_298_K_and_1_bar_J_per_mol_K": 162}, "ceiling_on_the_forward_rate_at_300_°C": {"log10_per_s_in_100_Pa_of_N2": {"ωB97M-V": -12.7, "PBE0-D3(BJ)": -11.4, "r²SCAN-D4": -9.2, "ωB97M(2)": -13.4, "CCSD(T)": -13.3}, "in_ωB97M-V": {"at_high_pressure": {"log10_per_s": -12.6, "Arrhenius_energy_kJ_per_mol": 345, "log10_of_the_prefactor_per_s": 18.8}, "log10_of_the_share_of_10_Pa_of_this_reactant_that_this_step_alone_would_split_at_equilibrium": -9.3}}}], "these_channels_together": {"conditions": "10 Pa of the vapour in 100 Pa of N2. In ωB97M-V at 300 °C the fastest is CH3C(O)CHO → CH3CO + HCO, which has only a ceiling. It's for single molecules, with no oligomer counted.", "fastest_of_them_at_300_°C": "the same in every method", "log10_of_the_ceiling_on_the_forward_rate_per_s": {"100 °C": {"ωB97M-V": -23.1, "PBE0-D3(BJ)": -22.5, "r²SCAN-D4": -20.7, "ωB97M(2)": -23.1, "CCSD(T)": -22.9}, "200 °C": {"ωB97M-V": -14.5, "PBE0-D3(BJ)": -14.1, "r²SCAN-D4": -12.7, "ωB97M(2)": -14.6, "CCSD(T)": -14.4}, "300 °C": {"ωB97M-V": -9.1, "PBE0-D3(BJ)": -8.8, "r²SCAN-D4": -7.7, "ωB97M(2)": -9.2, "CCSD(T)": -9.1}, "400 °C": {"ωB97M-V": -5.5, "PBE0-D3(BJ)": -5.2, "r²SCAN-D4": -4.3, "ωB97M(2)": -5.5, "CCSD(T)": -5.4}}, "spread_across_methods_in_powers_of_ten": {"100 °C": 2.5, "200 °C": 1.8, "300 °C": 1.4, "400 °C": 1.2}, "°C_at_which_the_ceiling_on_the_forward_rate_reaches_0.01_per_s": {"ωB97M-V": 540, "PBE0-D3(BJ)": 530, "r²SCAN-D4": 495, "ωB97M(2)": 540, "CCSD(T)": 540}, "°C_at_which_CH3C(O)CHO → CH3CO + HCO_alone_would_split_1%_of_10_Pa_of_its_reactant_at_equilibrium": {"ωB97M-V": 625, "PBE0-D3(BJ)": 615, "r²SCAN-D4": 570, "ωB97M(2)": 630, "CCSD(T)": 625}}, "species": [{"species": "CH3C(O)CHO", "spin_in_ωB97M-V": "singlet", "in_PBE0-D3(BJ)": {"bond_lengths_Å": {"C–H": [1.09, 1.11], "C–C": [1.49, 1.53], "C–O": [1.2, 1.21]}, "dipole_moment_D": 1.07, "highest_filled_level_eV": -7.52, "orbital_gap_eV": 4.76, "zero_point_energy_kJ_per_mol": 171.4, "entropy_at_298_K_J_per_mol_K": 312, "atoms_Å": "C 0.000 0.000 0.000; H -0.373 -0.269 -0.991; H 0.253 1.061 -0.051; H -0.761 -0.176 0.756; C 1.224 -0.794 0.308; O 1.359 -1.527 1.254; C 2.402 -0.666 -0.658; H 3.276 -1.282 -0.368; O 2.382 0.032 -1.631"}}, {"species": "CH3CO", "spin_in_ωB97M-V": "doublet", "in_PBE0-D3(BJ)": {"bond_lengths_Å": {"C–H": [1.09], "C–C": [1.5], "C–O": [1.18]}, "atoms_Å": "C 0.000 0.000 0.000; H 0.512 0.941 0.216; H 0.000 -0.647 0.879; H 0.512 -0.542 -0.796; C -1.417 0.232 -0.418; O -2.005 1.244 -0.534"}}, {"species": "HCO", "spin_in_ωB97M-V": "doublet", "in_PBE0-D3(BJ)": {"bond_lengths_Å": {"C–H": [1.12], "C–O": [1.17]}, "atoms_Å": "C 0.000 0.000 0.000; H 0.622 0.402 -0.844; O -0.229 -1.132 0.178"}}, {"species": "CH3", "spin_in_ωB97M-V": "doublet", "in_PBE0-D3(BJ)": {"bond_lengths_Å": {"C–H": [1.08]}, "atoms_Å": "C 0.000 0.000 0.000; H 0.208 0.568 0.894; H -0.318 -1.029 0.076; H 0.110 0.460 -0.970"}}, {"species": "OCHCO", "spin_in_ωB97M-V": "doublet", "in_PBE0-D3(BJ)": {"bond_lengths_Å": {"C–O": [1.15, 1.25], "C–C": [1.39], "C–H": [1.1]}, "atoms_Å": "O 0.000 0.000 0.000; C -0.463 0.616 -0.852; C -0.974 1.374 -1.894; H -2.068 1.367 -1.977; O -0.198 1.993 -2.647"}}], "relaxed_again_in_plane_waves": {"method": "From the same search, relaxed in rev-vdW-DF2 with the spin held, and with vibrations by finite differences. Its entropy is harmonic, at 1 bar, with softer modes raised to 50 cm⁻¹.", "species": [{"species": "CH3C(O)CHO", "in_rev-vdW-DF2": {"spin": "singlet", "entropy_at_298_K_J_per_mol_K": 319, "wavenumbers_cm⁻¹_(imaginary_as_negative)": "70 106 242 442 467 549 761 858 974 1033 1202 1310 1339 1404 1406 1711 1736 2814 2955 3008 3074"}}]}, "run_times": ["search over shapes, conformers and spins, with the learned potential OrbMol-v2, 5 runs (3 to 9 atoms): 11 to 43 s each on 4 vCPUs (AMD EPYC, Intel Xeon).", "rev-vdW-DF2 relaxations and vibrations in plane waves, in the DFT code (9 atoms): 706 s on 8 vCPUs (Intel Xeon).", "single points in four functionals in plane waves, in the DFT code, 6 runs (3 to 9 atoms): 54 to 153 s each on 8 vCPUs (AMD EPYC, Intel Xeon).", "PBE0-D3(BJ) relaxations and vibrations, in the DFT code, 5 runs (3 to 9 atoms): 8 to 165 s each on 4 vCPUs (AMD EPYC, Intel Xeon).", "single points in four functionals, with PBE0's charges and bond orders, in the DFT code, 5 runs (3 to 9 atoms): 8 to 101 s each on 4 vCPUs (AMD EPYC, Intel Xeon).", "survey of the ways to fall apart, with the learned potential OrbMol-v2 (9 atoms): 23 s on 4 vCPUs (AMD EPYC).", "CCSD(T) in a triple-zeta basis, and MP2 in a quadruple-zeta one, in the DFT code (9 atoms): 36 s on 8 vCPUs (Intel Xeon).", "CCSD(T) in a triple-zeta basis, and MP2 in a quadruple-zeta one, in the DFT code, 4 runs (3 to 6 atoms): 4 to 74 s each on 4 vCPUs (AMD EPYC, Intel Xeon)."]}